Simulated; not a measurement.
{"formula": "La6Ru3Ag", "space_group": "P2_1/m", "property": "orbital make-up of the electronic states", "method": {"name": "r²SCAN, with Löwdin's projections of the states", "program": "our DFT code", "known_error": "In our tests on 61 crystals, our DFT code and VASP agreed within 0.05 eV on a centre and 1 point on a share nine times in ten, but another choice of orbitals often changes a share by 10 to 60% of itself, and typically moves a centre by 0.1 eV, or by 0.3 for an early metal's d and 0.7 for a metal's p."}, "notes": ["Our DFT code projects the states on free atoms' orbitals, made orthogonal by Löwdin's method, and our own script averages over energy, so counts and shares are approximate.", "A shell's centre is the mean energy of the middle 80% of its filled states, over all its element's atoms, and its marks are the means around their 10% and 90% points. Its count includes its share of the bonds, so a formally empty shell has one too.", "Energies are from the Fermi level, and states are counted down to −12 eV, or −17 for La 5d. A shell may have gaps between its marks, so its centre is a mean and needn't be a level. Weight in a distant band can pull a mark far out, and the centre too.", "Densities of states are of both spins, and are converged to about 5%, except beside narrow peaks and in dips. Those at the Fermi level are averaged over about 0.1 eV, so beside a steep edge they take in its tail.", "The rest of the states lies in shells that aren't named, such as most elements' outer s, or in no orbital, as between the atoms. Most metals' empty p shells aren't projected on, so their neighbours' counts and shares take in part of that weight.", "The d shell of La is wide enough to take in part of the neighbours' states, so its weight in the filled states and at the Fermi level can be too high.", "The f shell of La is empty in the free atom, so its count is mixed in from other states, and its weight in the filled states and at the Fermi level depends much on the projection."], "values": {"filled_shells": {"La 5d": {"electrons_per_atom": 2.1, "centre_eV": -1.79, "lower_mark_eV": -3.0, "upper_mark_eV": -0.4}, "La 4f": {"electrons_per_atom": 0.2, "centre_eV": -1.68, "lower_mark_eV": -2.5, "upper_mark_eV": -0.6}, "Ru 4d": {"electrons_per_atom": 7.4, "centre_eV": -1.91, "lower_mark_eV": -2.7, "upper_mark_eV": -1.3}, "Ag 4d": {"electrons_per_atom": 9.8, "centre_eV": -5.19, "lower_mark_eV": -5.3, "upper_mark_eV": -5.1}}, "states_at_the_fermi_level_per_eV_per_atom": 0.66, "mean_states_per_eV_per_atom_in_ranges_from_the_fermi_level": {"−1.5 to 0 eV": 0.84, "−0.3 to 0 eV": 0.51, "0 to 0.3 eV": 0.75, "0 to 1.5 eV": 1.07}, "shares_at_the_fermi_level_percent": {"La 5d": 63, "Ru 4d": 10, "La 4f": 5, "the rest": 22}, "states_at_the_fermi_level_per_eV_per_atom_of_its_element": {"La 5d": 0.69, "La 4f": 0.054, "Ru 4d": 0.22, "Ag 4d": 0.03}}, "structure": {"cell": {"a": 12.098, "b": 4.236, "c": 12.08, "beta": 109.35}, "sites": [["La", "2e", 0.047, 0.25, 0.401], ["La", "2e", 0.1085, 0.25, 0.945], ["La", "2e", 0.3694, 0.25, 0.5462], ["La", "2e", 0.5688, 0.25, 0.9112], ["La", "2e", 0.7354, 0.25, 0.2377], ["La", "2e", 0.7934, 0.25, 0.7405], ["Ru", "2e", 0.0367, 0.25, 0.1758], ["Ru", "2e", 0.3417, 0.25, 0.9041], ["Ru", "2e", 0.7899, 0.25, 0.4913], ["Ag", "2e", 0.4312, 0.25, 0.2972]], "relaxed_in": "r²SCAN", "starting_structure": "a calculated one from the Alexandria database"}, "ground_state": {"method": "r²SCAN", "program": "our DFT code", "energy_above_hull_meV_per_atom": 41, "magnetic_order": "none"}, "notes_on_the_results": {"notes": ["Within 1.5 eV of the Fermi level the density of states, per eV and atom and averaged over about 0.1 eV, is highest (2.38) at the lower end of that range. Within 1.5 eV of the Fermi level it is lowest (0.47) at −0.25 eV."]}, "run_times": {"this_property": ["Our DFT code, r²SCAN single point with density of states (20 atoms, 81 k-points, 576-point k-mesh for the density of states): 4.8 min on 16 vCPUs (Intel Xeon)."]}}